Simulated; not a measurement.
{"formula": "Ca3Zn4Ga4", "space_group": "Immm", "property": "relaxed structure and formation energy", "method": {"name": "r²SCAN", "program": "dft", "known_error": "On alloys and other crystals with few anions or none in our tests, it missed measured formation enthalpies by 0.05 eV per atom and volumes by 1.5% on average. Its competing phases and elements may have used any of our builds. Put on one zero, their energies agreed within 0.13 meV per atom in nine of ten, but about one magnetic run in fifty ended in another state."}, "notes": ["A learned potential took the relaxation's first steps, and DFT finished it. No distortion of lower symmetry was looked for, except any that an order of spins or orbitals brings, so the crystal may be unstable against one.", "The hull is built from a list of measured and predicted phases of these elements, in the same method. Most of those were relaxed by a learned potential and then loosely by DFT, which in a few left the potential's cell as it was.", "The states at the Fermi level are averaged over about 0.1 eV.", "A label such as Ca1 counts that element's sites, in the structure's order.", "The formation energy is relative to fcc Ca, hcp Zn and α-Ga.", "Our list of phases has no other structure of this formula, so none was compared."], "structure": {"cell": {"a": 3.997, "b": 4.299, "c": 26.181}, "sites": [["Ca", "2a", 0, 0, 0], ["Ca", "4j", 0.5, 0, 0.3513], ["Zn", "4i", 0, 0, 0.2526], ["Zn", "4j", 0.5, 0, 0.0962], ["Ga", "4i", 0, 0, 0.451], ["Ga", "4j", 0.5, 0, 0.1915]], "relaxed_in": "r²SCAN", "before_relaxation": {"source": "a calculated one from the Alexandria database", "space_group": "Immm", "cell": {"a": 3.841, "b": 4.429, "c": 26.893}, "sites": [["Ca", "2a", 0, 0, 0], ["Ca", "4j", 0.5, 0, 0.3524], ["Zn", "4i", 0, 0, 0.2551], ["Zn", "4j", 0.5, 0, 0.095], ["Ga", "4i", 0, 0, 0.4507], ["Ga", "4j", 0.5, 0, 0.1897]]}}, "values": {"formation_energy_eV_per_atom": -0.429, "energy_above_hull_meV_per_atom": 29, "cohesive_energy_eV_per_atom": 2.56, "band_gap_eV": 0.0, "states_at_fermi_level_per_eV_per_atom": 0.4, "unenhanced_sommerfeld_coefficient_mJ_per_K2_per_mol_of_atoms": 0.95, "density_g_per_cm3": 4.88, "volume_Å3_per_atom": 20.45, "magnetic_order": "none", "dimensions_of_bonding": 3, "is_polar": false, "nearest_neighbours_Å": {"Zn–Ga": 2.48, "Ca–Ga": 3.14}, "neighbours": {"Ca1": "8 Ga at 3.20 Å and 4 Zn at 3.21 Å", "Ca2": "6 Ga (4 at 3.14 and 2 at 3.29 Å) and 8 Zn (4 at 3.24, 2 at 3.27 and 2 at 3.47 Å)", "Zn1": "4 Ga (2 at 2.56 and 2 at 2.60 Å), 4 Zn at 2.94 Å and 4 Ca (2 at 3.27 and 2 at 3.47 Å) [distorted cuboctahedron]", "Zn2": "3 Ga (2 at 2.48 and 1 at 2.50 Å) and 6 Ca (2 at 3.21 and 4 at 3.24 Å)", "Ga1": "2 Zn at 2.48 Å, 1 Ga at 2.57 Å and 6 Ca (4 at 3.20 and 2 at 3.29 Å)", "Ga2": "5 Zn (1 at 2.50, 2 at 2.56 and 2 at 2.60 Å) and 4 Ca at 3.14 Å"}, "shortest_distances_of_other_pairs_Å": {"Ca–Ca": 4.0}, "lowest_mixture_of_other_formulas": [{"formula": "CaZn5", "space_group": "P6/mmm", "share_of_atoms": 0.364, "formation_energy_eV_per_atom": -0.263, "structure_is_from": "the Materials Project"}, {"formula": "Ca2ZnGa3", "space_group": "Cm", "share_of_atoms": 0.364, "formation_energy_eV_per_atom": -0.546, "structure_is_from": "the Materials Project"}, {"formula": "CaGa2", "space_group": "P6_3/mmc", "share_of_atoms": 0.273, "formation_energy_eV_per_atom": -0.601, "structure_is_from": "the Materials Project"}], "energy_above_that_mixture_meV_per_atom": 29}, "notes_on_the_results": {"notes": ["No lower state came from starting with parallel spins."]}, "run_times": {"relaxation_and_ground_state": ["The learned potential PET-MAD, first guess at the structure, which DFT may not use (11 atoms): 13 s on 4 vCPUs (AMD EPYC).", "r²SCAN single point, 5 runs (11 atoms): from 12 s (144 k-points, light settings) to 30 s (392 k-points) on 4 vCPUs (AMD EPYC), summing to 99 s.", "r²SCAN relaxation, 2 runs (11 atoms): 17 s (200 k-points, 7 steps) and 18 s (392 k-points, 5 steps) on 16 vCPUs (AMD EPYC).", "r²SCAN single point with band energies (11 atoms, 200 k-points, bands at 174 k-points): 16 s on 16 vCPUs (AMD EPYC).", "Together these used 21 vCPU-minutes."]}}